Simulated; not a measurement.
{"series": "X–H → bare X + H in a nearby bond (X is the site's own atom), at the dangling bond that H114 leaves in a stack of HfO₂/SiO₂ on Si(001), and in stacks of the same bonding, by the channel's share of Ge", "what_changes": "the channel's share of Ge", "about": "These values are gathered from the members' own records, and the series may have further members that aren't given here. A pair of members is compared in the methods that have both. The methods disagree on it if two put it in opposite orders, each by more than any stated margin, and it's otherwise too close to tell if one is within that margin. Signs are counted likewise. A percentage is null where the mean size is within the margin. Agreement between methods doesn't show that they're right.", "quantities": [{"quantity": "the barrier from the start, in eV", "methods_and_checks": ["Plane-wave PAW DFT, with waves that fade out about a cutoff of 510 eV and end at 561, the one k-point (¼, ¼, ¼) and 0.01 eV of Gaussian smearing. A learned potential proposed each route, and r²SCAN and HSE06 each relaxed its ends and its elastic band, unless a member's note says otherwise. The other hybrids are single points on HSE06's path, and the other functionals on r²SCAN's. Each member has its own lowest route, so the partner atoms can differ, as well as what the series changes. A route has a start and an end. Each is this route's own local minimum, with the reactants or the products side by side, and their lowest form can lie well under it. Against 10 measured activation energies of H₂'s reaction with dangling bonds and of the H's loss, with zero-point terms, HSE06 was 0.35 eV off on average (16% of their size). That missed our marks, but beat predicting no change between like cases. The others' mean misses were: HISS 0.36 eV (17%), r²SCAN 0.39 eV (18%). At the Si and Ge of a channel, its barriers counted from H₂ in the gas were on average 0.33 eV too low (21%), and its energies to free an H atom 0.48 eV too high (18%). Some of the measured barriers count from H₂ dissolved in the oxide, which could move that first error by 0.1 eV (6%) either way. Those are all in Si, SiGe, SiC or SiO₂, and no other material's, passivant's or step's energy was checked."], "members": [{"member": "0%: a dangling bond on Si, backed by two Si and one O, with Si", "note": "In HSE06 and r²SCAN H290 ends on Si1 alone, and not midway in a bond.", "HSE06": 2.85, "HISS": 3.13, "r²SCAN": 2.77, "RPBE": 2.56}, {"member": "25%: a dangling bond on Si, backed by two Ge and one O, with Si₀.₇₅Ge₀.₂₅", "note": "In HSE06 and r²SCAN H290 ends on Si1 alone, and not midway in a bond.", "HSE06": 2.89, "HISS": 3.19, "r²SCAN": 2.83, "RPBE": 2.58}, {"member": "50%: a dangling bond on Si, backed by one Ge, one O and one Si, with Si₀.₅Ge₀.₅", "note": "In HSE06 and r²SCAN H290 ends on Si1 alone, and not midway in a bond.", "HSE06": 2.83, "HISS": 3.12, "r²SCAN": 2.75, "RPBE": 2.52}], "agreement": {"margin": 0.05, "all methods": {"on_each_member's_sign": {"agree": 3, "disagree": 0}, "on_each_pair's_order": {"agree": 1, "disagree": 0, "too_close_to_tell": 2}}, "HISS against HSE06": {"on_each_member's_sign": {"agree": 3, "disagree": 0}, "on_each_pair's_order": {"agree": 1, "disagree": 0, "too_close_to_tell": 2}, "mean_difference": 0.29, "mean_absolute_difference_as_percent_of_the_mean_size": 10.2, "mean_absolute_difference_in_changes_between_members_as_percent_of_their_mean_size": null}, "r²SCAN against HSE06": {"on_each_member's_sign": {"agree": 3, "disagree": 0}, "on_each_pair's_order": {"agree": 1, "disagree": 0, "too_close_to_tell": 2}, "mean_difference": -0.0733, "mean_absolute_difference_as_percent_of_the_mean_size": 2.6, "mean_absolute_difference_in_changes_between_members_as_percent_of_their_mean_size": null}, "RPBE against HSE06": {"on_each_member's_sign": {"agree": 3, "disagree": 0}, "on_each_pair's_order": {"agree": 1, "disagree": 0, "too_close_to_tell": 2}, "mean_difference": -0.303, "mean_absolute_difference_as_percent_of_the_mean_size": 10.6, "mean_absolute_difference_in_changes_between_members_as_percent_of_their_mean_size": null}}}, {"quantity": "the reverse barrier, in eV", "methods_and_checks": ["Plane-wave PAW DFT, with waves that fade out about a cutoff of 510 eV and end at 561, the one k-point (¼, ¼, ¼) and 0.01 eV of Gaussian smearing. A learned potential proposed each route, and r²SCAN and HSE06 each relaxed its ends and its elastic band, unless a member's note says otherwise. The other hybrids are single points on HSE06's path, and the other functionals on r²SCAN's. Each member has its own lowest route, so the partner atoms can differ, as well as what the series changes. A route has a start and an end. Each is this route's own local minimum, with the reactants or the products side by side, and their lowest form can lie well under it. Against 10 measured activation energies of H₂'s reaction with dangling bonds and of the H's loss, with zero-point terms, HSE06 was 0.35 eV off on average (16% of their size). That missed our marks, but beat predicting no change between like cases. The others' mean misses were: HISS 0.36 eV (17%), r²SCAN 0.39 eV (18%). At the Si and Ge of a channel, its barriers counted from H₂ in the gas were on average 0.33 eV too low (21%), and its energies to free an H atom 0.48 eV too high (18%). Some of the measured barriers count from H₂ dissolved in the oxide, which could move that first error by 0.1 eV (6%) either way. Those are all in Si, SiGe, SiC or SiO₂, and no other material's, passivant's or step's energy was checked."], "members": [{"member": "0%: a dangling bond on Si, backed by two Si and one O, with Si", "note": "In HSE06 and r²SCAN H290 ends on Si1 alone, and not midway in a bond.", "HSE06": 0.96, "HISS": 1.07, "r²SCAN": 0.98, "RPBE": 0.76}, {"member": "25%: a dangling bond on Si, backed by two Ge and one O, with Si₀.₇₅Ge₀.₂₅", "note": "In HSE06 and r²SCAN H290 ends on Si1 alone, and not midway in a bond.", "HSE06": 1.21, "HISS": 1.32, "r²SCAN": 1.24, "RPBE": 1.07}, {"member": "50%: a dangling bond on Si, backed by one Ge, one O and one Si, with Si₀.₅Ge₀.₅", "note": "In HSE06 and r²SCAN H290 ends on Si1 alone, and not midway in a bond.", "HSE06": 1.0, "HISS": 1.1, "r²SCAN": 1.04, "RPBE": 0.84}], "agreement": {"margin": 0.05, "all methods": {"on_each_member's_sign": {"agree": 3, "disagree": 0}, "on_each_pair's_order": {"agree": 2, "disagree": 0, "too_close_to_tell": 1}}, "HISS against HSE06": {"on_each_member's_sign": {"agree": 3, "disagree": 0}, "on_each_pair's_order": {"agree": 2, "disagree": 0, "too_close_to_tell": 1}, "mean_difference": 0.107, "mean_absolute_difference_as_percent_of_the_mean_size": 10.1, "mean_absolute_difference_in_changes_between_members_as_percent_of_their_mean_size": 4.0}, "r²SCAN against HSE06": {"on_each_member's_sign": {"agree": 3, "disagree": 0}, "on_each_pair's_order": {"agree": 2, "disagree": 0, "too_close_to_tell": 1}, "mean_difference": 0.03, "mean_absolute_difference_as_percent_of_the_mean_size": 2.8, "mean_absolute_difference_in_changes_between_members_as_percent_of_their_mean_size": 8.0}, "RPBE against HSE06": {"on_each_member's_sign": {"agree": 3, "disagree": 0}, "on_each_pair's_order": {"agree": 2, "disagree": 0, "too_close_to_tell": 1}, "mean_difference": -0.167, "mean_absolute_difference_as_percent_of_the_mean_size": 15.8, "mean_absolute_difference_in_changes_between_members_as_percent_of_their_mean_size": 24.0}}}, {"quantity": "the reaction energy, in eV", "methods_and_checks": ["Plane-wave PAW DFT, with waves that fade out about a cutoff of 510 eV and end at 561, the one k-point (¼, ¼, ¼) and 0.01 eV of Gaussian smearing. A learned potential proposed each route, and r²SCAN and HSE06 each relaxed its ends and its elastic band, unless a member's note says otherwise. The other hybrids are single points on HSE06's path, and the other functionals on r²SCAN's. Each member has its own lowest route, so the partner atoms can differ, as well as what the series changes. A route has a start and an end. Each is this route's own local minimum, with the reactants or the products side by side, and their lowest form can lie well under it. Against 10 measured activation energies of H₂'s reaction with dangling bonds and of the H's loss, with zero-point terms, HSE06 was 0.35 eV off on average (16% of their size). That missed our marks, but beat predicting no change between like cases. The others' mean misses were: HISS 0.36 eV (17%), r²SCAN 0.39 eV (18%). At the Si and Ge of a channel, its barriers counted from H₂ in the gas were on average 0.33 eV too low (21%), and its energies to free an H atom 0.48 eV too high (18%). Some of the measured barriers count from H₂ dissolved in the oxide, which could move that first error by 0.1 eV (6%) either way. Those are all in Si, SiGe, SiC or SiO₂, and no other material's, passivant's or step's energy was checked."], "members": [{"member": "0%: a dangling bond on Si, backed by two Si and one O, with Si", "note": "In HSE06 and r²SCAN H290 ends on Si1 alone, and not midway in a bond.", "HSE06": 1.9, "HISS": 2.06, "r²SCAN": 1.8, "RPBE": 1.8}, {"member": "25%: a dangling bond on Si, backed by two Ge and one O, with Si₀.₇₅Ge₀.₂₅", "note": "In HSE06 and r²SCAN H290 ends on Si1 alone, and not midway in a bond.", "HSE06": 1.68, "HISS": 1.87, "r²SCAN": 1.59, "RPBE": 1.51}, {"member": "50%: a dangling bond on Si, backed by one Ge, one O and one Si, with Si₀.₅Ge₀.₅", "note": "In HSE06 and r²SCAN H290 ends on Si1 alone, and not midway in a bond.", "HSE06": 1.82, "HISS": 2.02, "r²SCAN": 1.72, "RPBE": 1.68}], "agreement": {"margin": 0.05, "all methods": {"on_each_member's_sign": {"agree": 3, "disagree": 0}, "on_each_pair's_order": {"agree": 2, "disagree": 0, "too_close_to_tell": 1}}, "HISS against HSE06": {"on_each_member's_sign": {"agree": 3, "disagree": 0}, "on_each_pair's_order": {"agree": 2, "disagree": 0, "too_close_to_tell": 1}, "mean_difference": 0.183, "mean_absolute_difference_as_percent_of_the_mean_size": 10.2, "mean_absolute_difference_in_changes_between_members_as_percent_of_their_mean_size": 18.2}, "r²SCAN against HSE06": {"on_each_member's_sign": {"agree": 3, "disagree": 0}, "on_each_pair's_order": {"agree": 3, "disagree": 0}, "mean_difference": -0.0967, "mean_absolute_difference_as_percent_of_the_mean_size": 5.4, "mean_absolute_difference_in_changes_between_members_as_percent_of_their_mean_size": 4.5}, "RPBE against HSE06": {"on_each_member's_sign": {"agree": 3, "disagree": 0}, "on_each_pair's_order": {"agree": 3, "disagree": 0}, "mean_difference": -0.137, "mean_absolute_difference_as_percent_of_the_mean_size": 7.6, "mean_absolute_difference_in_changes_between_members_as_percent_of_their_mean_size": 31.8}}}, {"quantity": "the top's height over the separated reactants, with the site neutral, any molecule in the gas and any carrier at the band edge of the material that each member names, in eV", "methods_and_checks": ["Plane-wave PAW DFT, with waves that fade out about a cutoff of 510 eV and end at 561, the one k-point (¼, ¼, ¼) and 0.01 eV of Gaussian smearing. A learned potential proposed each route, and r²SCAN and HSE06 each relaxed its ends and its elastic band, unless a member's note says otherwise. The other hybrids are single points on HSE06's path, and the other functionals on r²SCAN's. Each member has its own lowest route, so the partner atoms can differ, as well as what the series changes. A route has a start and an end. Each is this route's own local minimum, with the reactants or the products side by side, and their lowest form can lie well under it. Against 10 measured activation energies of H₂'s reaction with dangling bonds and of the H's loss, with zero-point terms, HSE06 was 0.35 eV off on average (16% of their size). That missed our marks, but beat predicting no change between like cases. The others' mean misses were: HISS 0.36 eV (17%), r²SCAN 0.39 eV (18%). At the Si and Ge of a channel, its barriers counted from H₂ in the gas were on average 0.33 eV too low (21%), and its energies to free an H atom 0.48 eV too high (18%). Some of the measured barriers count from H₂ dissolved in the oxide, which could move that first error by 0.1 eV (6%) either way. Those are all in Si, SiGe, SiC or SiO₂, and no other material's, passivant's or step's energy was checked."], "members": [{"member": "0%: a dangling bond on Si, backed by two Si and one O, with Si", "note": "In HSE06 and r²SCAN H290 ends on Si1 alone, and not midway in a bond.", "HSE06": 2.85, "HISS": 3.13, "r²SCAN": 2.77, "RPBE": 2.56}, {"member": "25%: a dangling bond on Si, backed by two Ge and one O, with Si₀.₇₅Ge₀.₂₅", "note": "In HSE06 and r²SCAN H290 ends on Si1 alone, and not midway in a bond.", "HSE06": 2.89, "HISS": 3.19, "r²SCAN": 2.83, "RPBE": 2.57}, {"member": "50%: a dangling bond on Si, backed by one Ge, one O and one Si, with Si₀.₅Ge₀.₅", "note": "In HSE06 and r²SCAN H290 ends on Si1 alone, and not midway in a bond.", "HSE06": 2.83, "HISS": 3.12, "r²SCAN": 2.75, "RPBE": 2.52}], "agreement": {"margin": 0.05, "all methods": {"on_each_member's_sign": {"agree": 3, "disagree": 0}, "on_each_pair's_order": {"agree": 0, "disagree": 0, "too_close_to_tell": 3}}, "HISS against HSE06": {"on_each_member's_sign": {"agree": 3, "disagree": 0}, "on_each_pair's_order": {"agree": 1, "disagree": 0, "too_close_to_tell": 2}, "mean_difference": 0.29, "mean_absolute_difference_as_percent_of_the_mean_size": 10.2, "mean_absolute_difference_in_changes_between_members_as_percent_of_their_mean_size": null}, "r²SCAN against HSE06": {"on_each_member's_sign": {"agree": 3, "disagree": 0}, "on_each_pair's_order": {"agree": 1, "disagree": 0, "too_close_to_tell": 2}, "mean_difference": -0.0733, "mean_absolute_difference_as_percent_of_the_mean_size": 2.6, "mean_absolute_difference_in_changes_between_members_as_percent_of_their_mean_size": null}, "RPBE against HSE06": {"on_each_member's_sign": {"agree": 3, "disagree": 0}, "on_each_pair's_order": {"agree": 0, "disagree": 0, "too_close_to_tell": 3}, "mean_difference": -0.307, "mean_absolute_difference_as_percent_of_the_mean_size": 10.7, "mean_absolute_difference_in_changes_between_members_as_percent_of_their_mean_size": null}}}]}